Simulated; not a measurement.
{"formula": "SrLaAl", "space_group": "Cmcm", "property": "plasma frequency and Fermi velocity", "method": {"name": "r²SCAN", "program": "The DFT code and BoltzTraP2 26.3.1", "known_error": "In our tests on 28 metals, its plasma frequencies missed the measured ones by 13% in the median and were mostly too high, most of all in the magnets Fe and FeSn, at 1.7 and 2.6 times the measured."}, "notes": ["BoltzTraP2 interpolated the bands from 2430 irreducible k-points. The sums over the Fermi surface are at 300 K, without spin–orbit coupling, averaged over magnetic domains. The plasma frequency is Drude's, unscreened. All electrons are taken to have one mean free path λ, which isn't calculated. Correlations that make electrons heavier are left out.", "These are the figures of the magnetic order that is given, and can change much with that order."], "structure": {"cell": {"a": 4.637, "b": 22.817, "c": 4.371}, "sites": [["Sr", "4c", 0, 0.1871, 0.25], ["La", "4c", 0, 0.4284, 0.25], ["Al", "4c", 0, 0.0332, 0.25]], "relaxed_in": "r²SCAN", "starting_structure": "a calculated one from the Alexandria database"}, "values": {"plasma_frequency_eV": 1.47, "rms_fermi_velocity_1e5_m_per_s": 2.05, "resistivity_times_mean_free_path_1e-16_ohm_m2": 52.6, "lowest_plasma_frequency_eV": 1.35, "highest_plasma_frequency_eV": 1.66, "resistivity_times_mean_free_path_along_best_axis_1e-16_ohm_m2": 41.5, "resistivity_times_mean_free_path_along_worst_axis_1e-16_ohm_m2": 61.6}, "ground_state": {"method": "r²SCAN", "program": "dft", "energy_above_hull_meV_per_atom": null, "magnetic_order": "antiferromagnetic"}, "notes_on_the_results": {"notes": ["The plasma frequency is 1.66 eV along c, 1.39 along a and 1.35 along b, with a root mean square of 1.47. On their own k-mesh, these sums have 0.76 states per eV and atom at the Fermi level.", "The resistivity times λ is 41.5 × 10⁻¹⁶ Ω m² along c, 59.9 along a and 61.6 along b, with a harmonic mean of 52.6.", "The remaining notes are on the crystal's structure and ground state.", "Each spin is spread over several atoms or lies between them. The spin density's absolute value adds up to 0.87 μB per formula unit, and the moments within atomic spheres, without their signs, to 0.05. The state that counts as parallel spins has a net moment of 0.95 μB per formula unit. DFT often gives a metal weak moments that the real one lacks, so this one's may not be real."]}, "run_times": {"this_property": ["r²SCAN single point with band energies, 2 runs (12 atoms, 216 k-points, spin-polarised): 7.2 min (bands at 132 k-points) and 12 min (bands at 50 k-points) on 4 vCPUs (Intel Xeon).", "r²SCAN single point with band energies, 9 runs (12 atoms, 216 k-points, spin-polarised): from 74 s (bands at 336 k-points) to 5.5 min (bands at 320 k-points) on 16 vCPUs (Intel Xeon), summing to 28 min.", "BoltzTraP2, band interpolation and Boltzmann transport, 5 runs (12 atoms, 18 bands): from 4 s (50 irreducible k-points) to 30 s (2,430 irreducible k-points) on 4 vCPUs (AMD EPYC), summing to 53 s.", "Together these used 8.8 vCPU-hours."]}}